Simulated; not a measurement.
{"molecule": "WBr4", "what": "How tungsten tetrabromide ionises, takes up an electron and breaks into ions, in the gas", "formula": "Br4W", "about": "Each species is calculated as one molecule in vacuum, in its lowest form found. Molecules are chosen to fill series, and some have never been made.", "series": ["The ions of MBr4, in the gas", "The ions of WX4, in the gas", "The ions of WCl₄₋ₙBrₙ, in the gas", "The ions of WBrₙ, in the gas", "Ions by the loss of Br from MBr4, in the gas", "Ions by the loss of X from WX4, in the gas", "Ions by the loss of Br from WCl₄₋ₙBrₙ, in the gas", "Ions by the loss of Br from WBrₙ, in the gas"], "method": {"program": "PySCF 2.15.1, with density fitting. Our own code converges most of its orbitals, by direct minimisation, moves the atoms, and does some of its sums in a faster order.", "structures": "Relaxed in ωB97X-D3(BJ) and def2-TZVP (def2-SVP on C and H past 12 atoms), with core potentials beyond Kr, and with diffuse s and p functions for an anion. Differences of its forces gave the harmonic vibrations. Hirshfeld's charges and spins rest on spherical, spin-restricted Hartree–Fock atoms in their ground configurations, with fractional fillings.", "search": "A neutral's shapes, conformers and spins were searched with the learned potential OrbMol-v2, and then with DFT. Each ion was relaxed in its likely spins, first in def2-SVP, from the neutral's structure, from forms that the potential proposed and, with up to 8 atoms, from stretched and bent ones. It's the lowest form that any start reached, even if its bonds changed. Other isomers weren't searched for, and may lie lower.", "energies": "Differences of single points on those structures, with all electrons and scalar relativity (X2C), in x2c-TZVPPall with diffuse s, p and d functions (on H, x2c-TZVPall with a diffuse s). Each electronic state is the lowest found in ωB97X-D3(BJ), and the other methods start from it. Open shells are unrestricted, and so is a singlet where that was found to lower it. The main method is ωB97M-V, whose VV10 term is added after convergence, and B2GP-PLYP is a double hybrid. Each species has the spin that is lowest in ωB97M-V, unless all three other functionals put another lower. PBE0, and r²SCAN more so, tend to spread a hole or an extra electron too widely, which makes such ions too stable. An anion counts only if it holds its electron, in ωB97M-V and at its own structure, since the energy of one that doesn't depends on the basis.", "CCSD(T)": "On BHandHLYP's determinant of the same state, in x2c-QZVPPall with diffuse s to f functions (on H, x2c-TZVPPall with diffuse s and p). The empty orbitals are cut to the natural ones with fillings over about 10⁻⁴, and MP2 adds the rest. The valence is correlated, with the outer core of groups 1 to 12 and the filled d shell of groups 13 and 14. It isn't extrapolated to a complete basis.", "shared_terms": "Every method's value includes the same spin–orbit shift, from two-component X2C with Boettger's screening, in a split-valence basis, with 30% exact and 70% non-collinear Slater exchange, whose spin part is scaled where a transition metal's spin would otherwise change. In tests that scaling itself lowered a state by up to 0.14 eV (2% of an ionisation energy), and which states had it isn't recorded. The shift can also miss much of a degenerate level's lowering, which matters most in small radicals of heavy metals. Adiabatic values and thresholds are for 0 K, with the same unscaled zero-point energies. Vertical ones have none. An affinity is positive where the anion lies below the neutral.", "neutrals_whose_search_was_refined_in_PBE0-D3(BJ)_in_dft": ["WBr4", "WBr3"]}, "checks_against_measurements": ["On 24 measured vertical ionisation energies of transition metals' compounds (d⁰ and d¹⁰ halides and oxides, metallocenes and two carbonyls), ωB97M-V is off by a mean of 0.22 eV (2.3%), which passes the limit of 5% that was set beforehand, as do its trends. It had no case like this one, so this counts as unchecked.", "On 23 measured adiabatic ionisation energies of transition metals' compounds (small oxides, carbonyls, Cp compounds and three monofluorides), ωB97M-V is off by a mean of 0.22 eV (2.9%), which passes the limit of 5% that was set beforehand, as do its trends. It had no case like this one, so this counts as unchecked.", "On 36 measured adiabatic electron affinities of transition metals' compounds (mostly oxides and carbonyls, with only two halides), ωB97M-V is off by a mean of 0.20 eV (9.8%), which passes the limit of 12% that was set beforehand, as do its trends. It had no case like this one, so this counts as unchecked.", "On 14 measured vertical detachment energies (two thirds of them of metal halides' closed-shell anions), ωB97M-V is off by a mean of 0.13 eV (2.7%), but that is too few to judge. It gave no value for 1 more. Its mean signed error is -2.0%, and its largest is 0.22 eV. Its differences between related molecules are 17% off, and 5 of the 5 that are clearly not zero have the right sign. The other methods' mean errors are PBE0-D3(BJ) 11.1% on 14, r²SCAN-D4 15.0% on 14, B2GP-PLYP-D3(BJ) 5.4% on 14, CCSD(T) 1.2% on 14.", "On 16 measured thresholds of dissociative ionisation (of halomethanes, three hydrides and three carbonyls), ωB97M-V is off by a mean of 0.25 eV (2.1%), which passes the limit of 3% that was set beforehand, as do its trends. It had no case like this one, so this counts as unchecked.", "Vertical affinities and the other thresholds have no check of their own."], "check_of_the_search": "120 of these molecules, of up to 25 atoms, were drawn at random and calculated again from other starts, with twice the search. Of 63 main-group ones, 59 kept their ionisation energies and adiabatic affinity within 0.05 eV (about 0.5% of an ionisation energy), and in 1 a value changed by over 0.2 eV or only one search found the ion. Of 57 with a transition metal, 54 kept their ionisation energies and adiabatic affinity within 0.05 eV (about 0.5% of an ionisation energy), and in none a value changed by over 0.2 eV or only one search found the ion.", "check_in_a_second_code": "Psi4 1.11 repeated ωB97M-V's single points for 56 small molecules drawn at random, from its own first guess and with no search for the electronic state. Of 99 adiabatic ionisation energies and affinities, 88 agree within 0.02 eV (about 0.2% of an ionisation energy, or 1% of an affinity), and 9 differ by over 0.1 eV. In 8 of those Psi4's total energies are the higher, as they would be if it stopped in a higher state. The median difference is 0.3 meV. ", "doubts": ["Some of these results are doubtful; see the notes after them."], "ionisation": {"vertical_ionisation_energy": {"eV": {"ωB97M-V": 8.19, "PBE0-D3(BJ)": 7.96, "r²SCAN-D4": 7.8, "B2GP-PLYP-D3(BJ)": 7.71, "CCSD(T)": 7.91}, "agreement": "They agree on its sign, and span 0.48 eV (6% of ωB97M-V's).", "of_which_eV": {"spin–orbit": 0.0}}, "adiabatic_ionisation_energy": {"eV": {"ωB97M-V": 8.0, "PBE0-D3(BJ)": 7.78, "r²SCAN-D4": 7.67, "B2GP-PLYP-D3(BJ)": 7.59, "CCSD(T)": 7.82}, "agreement": "They agree on its sign, and span 0.41 eV (5% of ωB97M-V's).", "of_which_eV": {"zero-point": 0.01, "spin–orbit": -0.01}}, "the_ion's_relaxation_from_the_neutral's_structure_in_ωB97M-V_eV": -0.19, "the_orbital_that_is_emptied_in_ωB97M-V": {"percent_on": {"W 5d": 61, "Br 4p": 37}, "rms_radius_Å": 1.9, "without_that_electron_it_is_a": "doublet"}}, "attachment": {"vertical_electron_affinity": {"eV": {"ωB97M-V": 1.92, "PBE0-D3(BJ)": 1.76, "r²SCAN-D4": 1.6, "B2GP-PLYP-D3(BJ)": 1.64, "CCSD(T)": 1.79}, "agreement": "They agree on its sign, and span 0.32 eV (17% of ωB97M-V's).", "of_which_eV": {"spin–orbit": 0.11}}, "adiabatic_electron_affinity": {"eV": {"ωB97M-V": 2.47, "PBE0-D3(BJ)": 2.27, "r²SCAN-D4": 2.09, "B2GP-PLYP-D3(BJ)": 2.17, "CCSD(T)": 2.39}, "agreement": "They agree on its sign, and span 0.38 eV (15% of ωB97M-V's).", "of_which_eV": {"zero-point": 0.01, "spin–orbit": -0.02}}, "anion's_vertical_detachment_energy": {"eV": {"ωB97M-V": 2.98, "PBE0-D3(BJ)": 2.78, "r²SCAN-D4": 2.57, "B2GP-PLYP-D3(BJ)": 2.67, "CCSD(T)": 2.83}, "agreement": "They agree on its sign, and span 0.41 eV (14% of ωB97M-V's).", "of_which_eV": {"spin–orbit": -0.04}}, "the_ion's_relaxation_from_the_neutral's_structure_in_ωB97M-V_eV": -0.66, "the_extra_electron's_orbital_in_the_relaxed_anion_in_ωB97M-V": {"percent_on": {"W 5d": 69, "Br 4p": 26}, "rms_radius_Å": 1.8, "without_that_electron_it_is_a": "triplet"}}, "breaking": {"a_threshold_is": "The least energy that an electron has to bring, for two parts at rest in their lowest forms. An ion can appear later than that, since no barrier or rate of breaking is calculated, and attachment happens only at the molecule's resonances, which aren't calculated either. A negative threshold means that the step gives out energy. To break a bond into neutrals or an ion pair, an electron usually has to excite the molecule first, which can take several eV more than the energy given. Only the breaks that are listed were calculated, and another, such as one within a ligand or the loss of H2 or HX, may need less.", "breaks": [{"parts": [{"species": "WBr3", "name": "tungsten tribromide", "spins": {"WBr3": "quartet", "WBr3⁺": "triplet", "WBr3⁻": "quintet"}, "in_ωB97M-V_eV": {"adiabatic ionisation energy": 8.1, "adiabatic electron affinity": 2.11}}, {"species": "Br", "name": "bromine atom", "spins": {"Br": "doublet", "Br⁺": "triplet", "Br⁻": "singlet"}, "in_ωB97M-V_eV": {"adiabatic ionisation energy": 11.71, "adiabatic electron affinity": 3.23}}], "thresholds": [{"bond dissociation energy at 0 K": "WBr4 → WBr3 + Br", "eV": {"ωB97M-V": 3.14, "PBE0-D3(BJ)": 3.31, "r²SCAN-D4": 3.49, "B2GP-PLYP-D3(BJ)": 3.47, "CCSD(T)": 3.19}, "agreement": "They agree on its sign, and span 0.35 eV (11% of ωB97M-V's).", "of_which_eV": {"zero-point": -0.03, "spin–orbit": -0.11}}, {"dissociative ionisation": "e⁻ + WBr4 → WBr3⁺ + Br + 2 e⁻", "eV": {"ωB97M-V": 11.24, "PBE0-D3(BJ)": 11.26, "r²SCAN-D4": 11.28, "B2GP-PLYP-D3(BJ)": 11.28, "CCSD(T)": 11.17}, "agreement": "They agree on its sign, and span 0.11 eV (1% of ωB97M-V's).", "of_which_eV": {"zero-point": -0.02, "spin–orbit": -0.22}, "dissociation_energy_of_WBr4⁺_into_these_in_ωB97M-V_eV": 3.24}, {"dissociative ionisation": "e⁻ + WBr4 → WBr3 + Br⁺ + 2 e⁻", "eV": {"ωB97M-V": 14.85, "PBE0-D3(BJ)": 15.06, "r²SCAN-D4": 15.3, "B2GP-PLYP-D3(BJ)": 15.14, "CCSD(T)": 14.86}, "agreement": "They agree on its sign, and span 0.45 eV (3% of ωB97M-V's).", "of_which_eV": {"zero-point": -0.03, "spin–orbit": -0.16}, "dissociation_energy_of_WBr4⁺_into_these_in_ωB97M-V_eV": 6.85}, {"dissociative attachment": "e⁻ + WBr4 → WBr3⁻ + Br", "eV": {"ωB97M-V": 1.03, "PBE0-D3(BJ)": 1.29, "r²SCAN-D4": 1.53, "B2GP-PLYP-D3(BJ)": 1.51, "CCSD(T)": 1.09}, "agreement": "They agree on its sign, and span 0.50 eV (49% of ωB97M-V's).", "of_which_eV": {"zero-point": -0.04, "spin–orbit": -0.09}, "dissociation_energy_of_WBr4⁻_into_these_in_ωB97M-V_eV": 3.5}, {"dissociative attachment": "e⁻ + WBr4 → WBr3 + Br⁻", "eV": {"ωB97M-V": -0.09, "PBE0-D3(BJ)": 0.05, "r²SCAN-D4": 0.16, "B2GP-PLYP-D3(BJ)": 0.23, "CCSD(T)": -0.07}, "agreement": "They disagree on its sign, and span 0.32 eV (356% of ωB97M-V's).", "of_which_eV": {"zero-point": -0.03, "spin–orbit": 0.04}, "dissociation_energy_of_WBr4⁻_into_these_in_ωB97M-V_eV": 2.38}, {"ion pair": "e⁻ + WBr4 → WBr3⁺ + Br⁻ + e⁻", "eV": {"ωB97M-V": 8.01, "PBE0-D3(BJ)": 8.0, "r²SCAN-D4": 7.96, "B2GP-PLYP-D3(BJ)": 8.05, "CCSD(T)": 7.91}, "agreement": "They agree on its sign, and span 0.14 eV (2% of ωB97M-V's).", "of_which_eV": {"zero-point": -0.02, "spin–orbit": -0.07}}]}], "notes": ["In ωB97M-V the lowest dissociative ionisation here is e⁻ + WBr4 → WBr3⁺ + Br + 2 e⁻, at 11.24 eV. It's the lowest in the other methods too.", "In ωB97M-V the lowest dissociative attachment here is e⁻ + WBr4 → WBr3 + Br⁻, at -0.09 eV. It's the lowest in the other methods too."]}, "structures": [{"species": "WBr4", "spin": "triplet", "⟨S²⟩_in_ωB97M-V": 2.01, "spins_relaxed": ["singlet", "triplet"], "electronic_energies_of_other_low_spins_over_this_one_eV": {"singlet": {"ωB97M-V": 0.31, "PBE0-D3(BJ)": 0.32, "r²SCAN-D4": 0.37, "B2GP-PLYP-D3(BJ)": 0.32, "note": "This is a mixture of spins (⟨S²⟩ is 1.00 in ωB97M-V), so the pure singlet's gap may differ much. It's probably about twice as large."}}, "in_ωB97X-D3(BJ)": {"parts": [{"part": "W", "count": 1, "Hirshfeld_charge_e": 0.36, "Hirshfeld_spin": 1.49}, {"part": "Br", "count": 4, "distances_Å": {"W–Br": 2.379}, "Hirshfeld_charge_e": -0.09, "Hirshfeld_spin": 0.13}], "angles_degrees": {"Br–W–Br": [109, 110]}, "zero_point_energy_eV": 0.091, "harmonic_wavenumbers_cm⁻¹": "54 55 62 63 64 260 301 301 301", "atoms_Å": "W 0.000 0.000 0.000; Br 0.566 -2.307 0.128; Br 0.097 0.716 -2.266; Br 1.535 1.269 1.300; Br -2.201 0.324 0.841"}}, {"species": "WBr4⁺", "spin": "doublet", "⟨S²⟩_in_ωB97M-V": 0.76, "spins_relaxed": ["doublet", "quartet"], "starts_relaxed": {"by the learned potential": 24, "by DFT": 9}, "in_ωB97X-D3(BJ)": {"parts": [{"part": "W", "count": 1, "Hirshfeld_charge_e": 0.49, "Hirshfeld_spin": 0.72}, {"part": "Br", "count": 4, "distances_Å": {"W–Br": 2.315}, "Hirshfeld_charge_e": 0.13, "Hirshfeld_spin": 0.07}], "angles_degrees": {"Br–W–Br": [108, 113]}, "zero_point_energy_eV": 0.103, "harmonic_wavenumbers_cm⁻¹": "41 62 66 86 87 293 328 346 346", "atoms_Å": "W 0.000 0.000 0.000; Br 1.335 -0.405 -1.847; Br 1.144 1.460 1.384; Br -0.470 -1.907 1.225; Br -2.013 0.849 -0.767"}}, {"species": "WBr4⁻", "spin": "quartet", "⟨S²⟩_in_ωB97M-V": 3.77, "spins_relaxed": ["doublet", "quartet"], "electronic_energies_of_other_low_spins_over_this_one_eV": {"doublet": {"ωB97M-V": 0.39, "PBE0-D3(BJ)": 0.42, "r²SCAN-D4": 0.34, "B2GP-PLYP-D3(BJ)": 0.38, "note": "This is a mixture of spins (⟨S²⟩ is 1.37 in ωB97M-V), so the pure doublet's gap may differ much."}}, "starts_relaxed": {"by the learned potential": 40, "by DFT": 17}, "in_ωB97X-D3(BJ)": {"parts": [{"part": "W", "count": 1, "Hirshfeld_charge_e": 0.19, "Hirshfeld_spin": 2.44}, {"part": "Br", "count": 4, "distances_Å": {"W–Br": 2.474}, "Hirshfeld_charge_e": -0.3, "Hirshfeld_spin": 0.14}], "angles_degrees": {"Br–W–Br": [92, 118, 119]}, "zero_point_energy_eV": 0.076, "harmonic_wavenumbers_cm⁻¹": "22 38 39 76 92 219 236 236 264", "atoms_Å": "W 0.000 0.000 0.000; Br 0.633 -2.378 -0.247; Br 0.202 0.384 -2.435; Br 1.291 1.448 1.534; Br -2.123 0.549 1.145"}}], "notes_on_the_results": {"doubts": ["The singlet of WBr3⁺ lies too close to its triplet to be sure of its spin."]}, "run_times": ["ωB97X-D3(BJ) relaxations of a neutral species, with its vibrations, and its single points in four functionals and with spin–orbit coupling, and its ions at that structure, its Hartree–Fock orbitals and its dipole in small fields, in PySCF, 2 runs (4 to 5 atoms): 1,493 to 2,956 s each on 8 vCPUs (AMD EPYC).", "CCSD(T) in a quadruple-zeta basis, in PySCF, 12 runs (4 to 5 atoms): 566 to 3,429 s each on 16 vCPUs (AMD EPYC, Intel Xeon).", "search over the ions' shapes, conformers and spins, with the learned potential OrbMol-v2, 2 runs (4 to 5 atoms): 20 to 32 s each on 4 vCPUs (AMD EPYC).", "ωB97X-D3(BJ) relaxations of a cation, with its vibrations, and its single points in four functionals and with spin–orbit coupling, in PySCF, 2 runs (4 to 5 atoms): 2,468 to 3,115 s each on 8 vCPUs (AMD EPYC).", "ωB97X-D3(BJ) relaxations of an anion, with its vibrations, and its single points in four functionals and with spin–orbit coupling, in PySCF, 2 runs (4 to 5 atoms): 1,839 to 6,142 s each on 8 vCPUs (AMD EPYC).", "ωB97X-D3(BJ) relaxations of a neutral species, with its vibrations, and its single points in four functionals and with spin–orbit coupling, and its ions at that structure, its Hartree–Fock orbitals and its dipole in small fields, in PySCF (1 atoms): 18 s on 4 vCPUs (AMD EPYC).", "CCSD(T) in a quadruple-zeta basis, in PySCF, 3 runs (1 atoms): 13 to 16 s each on 4 vCPUs (AMD EPYC).", "ωB97X-D3(BJ) relaxations of a cation, with its vibrations, and its single points in four functionals and with spin–orbit coupling, in PySCF (1 atoms): 17 s on 4 vCPUs (AMD EPYC).", "ωB97X-D3(BJ) relaxations of an anion, with its vibrations, and its single points in four functionals and with spin–orbit coupling, in PySCF (1 atoms): 22 s on 4 vCPUs (AMD EPYC)."]}